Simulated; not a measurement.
{"formula": "Sr6CaHf(BO3)6", "space_group": "R-3", "property": "a calculation that gave no result", "of": {"calculation": "the study of a defect", "settings": {"put": "vacancy", "on": "Sr", "light": true}}, "method": {"name": "the study of a defect, for the crystal as relaxed in r²SCAN", "program": "VASP 6.6.1"}, "notes": ["The remaining notes are on the crystal's structure and ground state.", "The gap in r²SCAN is typically 20 to 30% too narrow, by our tests."], "structure": {"cell": {"a": 12.291, "c": 9.325}, "sites": [["Sr", "18f", 0.0362, 0.4666, 0.3128], ["Ca", "3a", 0, 0, 0], ["Hf", "3b", 0, 0, 0.5], ["B", "18f", 0.0597, 0.1961, 0.2376], ["O", "18f", 0.0068, 0.2641, 0.1906], ["O", "18f", 0.0345, 0.8669, 0.1538], ["O", "18f", 0.0437, 0.1587, 0.3825]], "relaxed_in": "r²SCAN", "starting_structure": "a calculated one from the Materials Cloud three-dimensional crystals database, as copied in the data set Massive Atomic Diversity"}, "ground_state": {"method": "r²SCAN", "program": "our DFT code", "energy_above_hull_meV_per_atom": 0, "magnetic_order": "none"}, "notes_on_the_results": {"notes": ["It was stopped before it finished."]}, "run_times": {"this_calculation": ["Our DFT code, r²SCAN DFPT Γ-point phonons, permittivity and Born charges with their ground state (32 atoms, 3×3×3 k-mesh, further k-points of its own for the field's response): 65 s on 16 vCPUs (AMD EPYC).", "Our DFT code, HSE06 single point with band energies (32 atoms, 3×3×3 k-mesh, bands at 1 k-point): 1.8 min on 16 vCPUs (AMD EPYC).", "Our DFT code, r²SCAN single point with band energies (32 atoms, 54 k-points, bands at 4 k-points): 8 s on 16 vCPUs (AMD EPYC).", "pydefect, finite-size charge corrections, 32 runs: 2 to 3 s each on 4 vCPUs, summing to 77 s."]}}